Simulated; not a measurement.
{"formula": "LuCrO3", "space_group": "Pnma", "property": "band gap and magnetic moments under pressure", "method": {"name": "r²SCAN+U (U = 1 eV on Cr), from cells of slightly less and more volume with the shape and atoms relaxed, at 0 K", "program": "dft", "known_error": "In our tests of r²SCAN on nine mostly stiff crystals without moments, the gap's dE/d ln V was on average 1.0 eV from the measured one and its dE/dP 7 meV per GPa, though a soft crystal's error per GPa can be many times that, and those tests say nothing of a magnet's slopes."}, "notes": ["The remaining notes are on the crystal's structure and ground state.", "In our tests on oxides, the gap in r²SCAN with a U missed measured ones by 0.5 eV on average, and was about as often too wide as too narrow.", "r²SCAN+U can choose the wrong magnetic order, or give one to a crystal that really has none."], "caution": "Some of these results are doubtful; see the notes after them.", "values": {"gap_slope_with_pressure_meV_per_GPa": null, "gap_slope_with_log_volume_eV": null, "least_direct_gap_slope_with_log_volume_eV": null, "log_moment_slope_with_log_volume": 0.25, "hydrostatic_bulk_modulus_GPa": 213}, "structure": {"cell": {"a": 5.502, "b": 7.485, "c": 5.167}, "sites": [["Lu", "4c", 0.0716, 0.25, 0.479], ["Cr", "4a", 0, 0, 0], ["O", "4c", 0.4566, 0.25, 0.6185], ["O", "8d", 0.1952, 0.5597, 0.6893]], "relaxed_in": "r²SCAN+U (U = 1 eV on Cr)", "starting_structure": "a calculated one from the Materials Project"}, "ground_state": {"method": "r²SCAN+U", "program": "dft", "energy_above_hull_meV_per_atom": 0, "band_gap_eV": 3.03, "magnetic_order": "antiferromagnetic"}, "notes_on_the_results": {"notes": ["With 2% less and more volume (steps of 0.02 in ln V), and the shape and atoms relaxed, in the same magnetic order, the pressure changes by +4.44 and −4.07 GPa, which is a bulk modulus of 213 GPa. Each 1% of volume changes a by 0.24%, b by 0.39% and c by 0.37%.", "The r²SCAN+U gap changes by +6 meV when squeezed and by −20 meV when stretched. Those make no single slope. The squeezed side alone gives a dE/d ln V of −0.29 eV and the stretched side −1.02, and neither counts as a result.", "The least direct gap changes by +3 meV when squeezed and by −13 meV when stretched. Those make no single slope. The squeezed side alone gives a dE/d ln V of −0.17 eV and the stretched side −0.65, and neither counts as a result.", "The integral of the spin density's size, which is 0.60 μB per atom, changes by −0.50% when squeezed and by +0.50% when stretched, so d ln m/d ln V is 0.25."]}, "run_times": {"this_property": ["r²SCAN+U relaxation in a fixed cell, 8 runs (20 atoms, 200 k-points, spin-polarised): from 29 s (1 step) to 59 s (4 steps) on 16 vCPUs (AMD EPYC), summing to 6.1 min.", "r²SCAN+U single point with band energies, 3 runs (20 atoms, 200 k-points, spin-polarised): from 24 s (bands at 54 k-points) to 27 s (bands at 75 k-points) on 16 vCPUs (AMD EPYC), summing to 78 s.", "Together these used 2.0 vCPU-hours."]}}